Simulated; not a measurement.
{"formula": "GaUCl5", "space_group": "C2/c", "property": "orbital make-up of the electronic states", "method": {"name": "r²SCAN+U (U = 1 eV on uranium), with Löwdin's projections of the states", "program": "dft", "known_error": "We haven't tested it with a U on an f shell, and without a U another choice of orbitals often changes a share by 10 to 60% of itself, and typically moves a centre by 0.1 eV, or by 0.3 for an early metal's d and 0.7 for a metal's p."}, "notes": ["The DFT code projects the states on free atoms' orbitals, made orthogonal by Löwdin's method, and our own script averages over energy, so counts and shares are approximate.", "A shell's centre is the mean energy of the middle 80% of its filled states, over all its element's atoms, and its marks are the means around their 10% and 90% points. Its count includes its share of the bonds, so a formally empty shell has one too.", "Energies are from the valence-band top, and states are counted down to −12 eV, or −17 for Ga 4s, Ga 4p, U 6d and Cl 3p. A shell may have gaps between its marks, so its centre is a mean and needn't be a level. Weight in a distant band can pull a mark far out, and the centre too.", "The U lowers the filled states of the shell that it acts on and raises the empty ones, so these figures depend on its size.", "In reality the 5f states of U are much changed by spin–orbit coupling and by correlation, which are left out, so their figures are only a rough guide.", "The shares of the highest filled and the lowest empty state are means over any states that are degenerate with them. Those within 0.3 eV can differ, since a flatter band nearby can outweigh that state.", "The rest of the states lies in shells that aren't named, such as most elements' outer s, or in no orbital, as between the atoms. Most metals' empty p shells aren't projected on, so their neighbours' counts and shares take in part of that weight.", "The d shell of U is wide enough to take in part of the neighbours' states, so its weight in the filled states can be too high.", "The remaining notes are on the crystal's structure and ground state.", "The ground state's moments on uranium are the spins alone, without the orbital moments that spin–orbit coupling brings. The real moments on uranium, and their order, may be quite different, or they may vanish.", "In our tests on UO₂, CeO₂ and CeF₃, the gap in r²SCAN+U was about 1 to 3 eV too narrow (against the measured gaps in Chen and Kaltsoyannis, J. Phys. Chem. C 126, 11426, 2022; Lukens et al., Chemical Science, 2023; and Itoh et al., Journal of Luminescence, 2009).", "r²SCAN+U can choose the wrong magnetic order, or give one to a crystal that really has none."], "caution": "The crystal's structure or ground state is in some doubt; see the notes after the results.", "values": {"filled_shells": {"Ga 4s": {"electrons_per_atom": 1.9, "centre_eV": -2.68, "lower_mark_eV": -4.8, "upper_mark_eV": -0.5}, "Ga 4p": {"electrons_per_atom": 0.7, "centre_eV": null, "lower_mark_eV": null, "upper_mark_eV": -1.8}, "U 6d": {"electrons_per_atom": 2.1, "centre_eV": null, "lower_mark_eV": null, "upper_mark_eV": -2.2}, "U 5f": {"electrons_per_atom": 2.8, "centre_eV": -0.84, "lower_mark_eV": -2.5, "upper_mark_eV": -0.1}, "Cl 3p": {"electrons_per_atom": 5.3, "centre_eV": -2.48, "lower_mark_eV": -3.9, "upper_mark_eV": -1.5}}, "shares_within_0.3_eV_of_the_valence_band_top_percent": {"U 5f": 78, "Cl 3p": 17, "Ga 4s": 3, "the rest": 1}, "shares_within_0.3_eV_of_the_conduction_band_bottom_percent": {"U 5f": 92, "Cl 3p": 7, "Ga 4p": 1, "the rest": 1}, "shares_of_the_highest_filled_state_percent": {"U 5f": 62, "Cl 3p": 26, "Ga 4s": 11, "the rest": 1}, "shares_of_the_lowest_empty_state_percent": {"U 5f": 92, "Cl 3p": 6, "Ga 4p": 1, "the rest": 1}, "other_spins_edge_below_the_valence_band_top_eV": 0.42, "other_spins_edge_above_the_conduction_band_bottom_eV": 0.97, "top_and_bottom_have_opposite_spins": false}, "structure": {"cell": {"a": 11.837, "b": 8.501, "c": 10.355, "beta": 114.9}, "sites": [["Ga", "4e", 0, 0.4945, 0.25], ["U", "4a", 0, 0, 0], ["Cl", "4e", 0, 0.1061, 0.25], ["Cl", "8f", 0.0731, 0.2833, 0.9704], ["Cl", "8f", 0.2271, 0.089, 0.6378]], "relaxed_in": "r²SCAN+U (U = 1 eV on uranium)", "starting_structure": "a calculated one from the Alexandria database"}, "ground_state": {"method": "r²SCAN+U", "program": "dft", "energy_above_hull_meV_per_atom": 160, "magnetic_order": "ferromagnetic", "kind_of_order_is_decided_in_this_method": false}, "notes_on_the_results": {"notes": ["Part of Ga 4p lies far down, among the s bands, which pull its lower mark down to −14.5 eV, and can pull its centre too, which comes out at −4.87 eV, so neither is given as a value.", "Part of U 6d lies far down, among the s bands, which pull its lower mark down to −14.8 eV, and can pull its centre too, which comes out at −5.24 eV, so neither is given as a value.", "The remaining notes are on the crystal's structure and ground state.", "The magnetic order is undecided, since the lowest states are too close to rank with confidence.", "The gap depends on the order: in r²SCAN+U and on the same k-points, another state, with opposed spins and no net moment, has a gap that is 0.08 eV wider.", "The electrons with a U may settle in several states, and this is the lowest that a search found in this cell."]}, "run_times": {"this_property": ["r²SCAN+U single point with density of states (14 atoms, 48 k-points, 486-point k-mesh for the density of states, spin-polarised): 1.8 min on 16 vCPUs (Intel Xeon)."]}}